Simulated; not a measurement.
{"formula": "Fe3O4", "space_group": "Fd-3m", "property": "relaxed structure and ground state", "method": {"name": "optB88-vdW", "program": "VASP 6.6.1", "in_general": "The crystal is relaxed with density functional theory in VASP, a plane-wave PAW code, using optB88-vdW, a nonlocal van der Waals functional, with spin. DFT starts from a learned potential's guess (PET-MAD or PET-OMat) where that lies near the starting structure, and from the starting structure too where the guess goes far. A few collinear magnetic orders are tried wherever a moment survives, and the relaxation keeps the starting symmetry unless such an order lowers it. All this is at 0 K, for perfectly ordered crystals, without zero-point energy, spin–orbit coupling or a Hubbard U. VASP gives the energies, forces and stresses, and our own optimiser moves the atoms and the cell, with the stress corrected for the finite cutoff.", "caveats": ["This functional's exchange is a GGA's, which makes a magnetic insulator's gap far too narrow, or closes it. In our test rev-vdW-DF2 gave NiCl₂ 1.0 eV, where HSE06 gave 4.2.", "The ground state's runs didn't search the filling of the open d or f shell, so a state of lower energy, perhaps with a gap, may have been missed."]}, "notes": ["This functional's exchange is a GGA's, which makes a magnetic insulator's gap far too narrow, or closes it. In our test rev-vdW-DF2 gave NiCl₂ 1.0 eV, where HSE06 gave 4.2."], "structure": {"origin_choice": 2, "cell": {"a": 8.358}, "sites": [["Fe", "8a", 0.125, 0.125, 0.125], ["Fe", "16d", 0.5, 0.5, 0.5], ["O", "32e", 0.2546, 0.2546, 0.2546]], "relaxed_in": "optB88-vdW", "starting_structure": "a measured one from the Crystallography Open Database", "before_relaxation": {"space_group": "Fd-3m", "origin_choice": 2, "cell": {"a": 8.395}, "sites": [["Fe", "8a", 0.125, 0.125, 0.125], ["Fe", "16d", 0.5, 0.5, 0.5], ["O", "32e", 0.2546, 0.2546, 0.2546]]}}, "values": {"volume_Å3_per_atom": 10.42, "density_g_per_cm3": 5.27, "formation_energy_eV_per_atom": -1.489, "band_gap_eV": 0.0, "magnetic_order": "ferrimagnetic", "net_spin_moment_μB_per_formula_unit": 4.0, "largest_atomic_spin_moment_μB": 3.37}, "measured": ["Measured at 293 K: a = 8.395 Å (Gatta et al., Physics and Chemistry of Minerals, 2007; COD 9010939). The relaxed volume is 1.3% smaller. In the measured cell, the relaxed fractional coordinates put every atom within 0.01 Å of its measured place."], "notes_on_the_results": {"notes": ["Relaxed Fe₃O₄: space group Fd-3m, 14 atoms in the primitive cell, 10.42 Å³ per atom, 5.27 g/cm³", "Neighbours: Fe1 has 4 O at 1.88 Å [FeO₄ tetrahedron]. Fe2 has 6 O at 2.05 Å [FeO₆ octahedron]. O has 4 Fe (1 at 1.88 and 3 at 2.05 Å). The shortest Fe–Fe distance is 2.95 Å.", "Formation energy: −1.489 eV per atom, from ferromagnetic bcc Fe (space group Im-3m) and O₂ molecules.", "Magnetism: ferrimagnetic, with a net moment of 4.00 μB per formula unit (μ₀M = 0.639 T). Spins are parallel out to 2.95 Å, and opposed in all of the Fe1–Fe2 pairs at 3.46 Å and in none of the Fe1–Fe1 pairs at 3.62 Å. The moments within atomic spheres, whose radii are about 0.4 of each atom's shortest bond and so grow with it, are Fe1 −3.16, Fe2 3.37, O 0.08 μB.", "This is the lowest state found from 19 collinear starts. On the structure relaxed from parallel spins, rougher runs with fewer k-points give the states these energies in meV per Fe, by the share of pairs that are opposed: this order (none of Fe2–Fe2 at 3.00 Å and all of Fe1–Fe2 at 3.52 Å), −410; half of Fe2–Fe2 at 3.00 Å and 3/4 of Fe1–Fe2 at 3.52 Å, −301; half of Fe2–Fe2 at 3.00 Å and half of Fe1–Fe2 at 3.52 Å, −225; parallel, 0. With each relaxed and with the full k-points, this state lies 440 meV per Fe below parallel spins. The list leaves out further states, from −222 up.", "Band gap (optB88-vdW): none, so it is a metal. The density of states at the Fermi level, averaged over about 0.1 eV, is 0.45 per eV per atom. Its spin polarisation is 100%, in favour of the minority spin. It is a half-metal: the majority spin has a gap of 0.63 eV, with the Fermi level 0.23 eV above the gap's lower edge."]}, "run_times": {"this_calculation": ["VASP, optB88-vdW single point, 23 runs (14 atoms): from 59 s (5×5×5 k-mesh, light settings) to 4.1 min (7×7×7 k-mesh, spin-polarised) on 16 vCPUs, summing to 48 min.", "VASP, optB88-vdW single point, 2 runs (28 atoms, spin-polarised, light settings): 4.6 min (54 k-points) and 6.2 min (64 k-points) on 32 vCPUs.", "The learned potential PET-OMat, finite-difference Hessian to precondition DFT's relaxation, 2 runs (14 atoms): 9 to 15 s each on 4 vCPUs (AMD EPYC).", "VASP, optB88-vdW relaxation, 2 runs (14 atoms, 5×5×5 k-mesh, spin-polarised): 5.4 min (4 steps) and 8.2 min (5 steps) on 16 vCPUs (AMD EPYC).", "VASP, optB88-vdW single point with band energies (14 atoms, 7×7×7 k-mesh, bands at 49 k-points, spin-polarised): 4.3 min on 16 vCPUs (AMD EPYC).", "Together these used 23 vCPU-hours."]}}